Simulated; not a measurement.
{"series": "Exchange of hydroxide, oxide or water for C₆H₆O₃, to give Si(IV) with 1 × maltolate, at a net charge of q", "what_changes": "the net charge q, by protons", "about": "These values are gathered from the members' own records, and the series may have further members that aren't given here. A pair of members is compared in the methods that have both. The methods disagree on it if two put it in opposite orders, each by more than any stated margin, and it's otherwise too close to tell if one is within that margin. Signs are counted likewise. A percentage is null where the mean size is within the margin. Agreement between methods doesn't show that they're right.", "quantities": [{"quantity": "log₁₀ K of exchange, with 12 outer waters", "methods_and_checks": ["Single points in def2-TZVPD and SMD water, with any CCSD(T) in a local approximation (DLPNO) and near its basis limit, on B3LYP-D4's structures and vibrations of the lowest forms that a learned potential proposed, at 25 °C. Any CCSD(T) has ωB97M-V's outer waters. All methods share their arrangements, which scatter by about 6 kJ/mol a solute, so small differences between members may be chance. We found too few measured constants of this sort to check it. As a rough guide, this is the check of our binding constants. Against 553 binding constants that were measured, or follow from measured constants, ωB97M-V's values with 12 outer waters were 2.5 powers of ten off on average (50% of their mean size), with a mean error of +1.8."], "members": [{"member": "q = 0", "note": "[Si(OH)₄] + C₆H₆O₃ ⇌ [Si(C₆H₅O₃)(OH)₃] + H₂O.", "ωB97M-V": -1.8, "PBE0-D3(BJ)": -2.6, "r²SCAN-D4": -2.4, "CCSD(T)": -2.1}, {"member": "q = −1", "note": "[SiO(OH)₃]⁻ + C₆H₆O₃ ⇌ [Si(C₆H₅O₃)(OH)₄]⁻.", "ωB97M-V": -2.6, "PBE0-D3(BJ)": -5.0, "r²SCAN-D4": -4.8, "CCSD(T)": -2.7}, {"member": "q = −2", "note": "[SiO₂(OH)₂]²⁻ + C₆H₆O₃ ⇌ [SiO₂(C₆H₅O₃)(OH)]²⁻ + H₂O. Its record lists a doubt.", "ωB97M-V": 1.0, "PBE0-D3(BJ)": 0.2, "r²SCAN-D4": -0.3, "CCSD(T)": 1.2}], "agreement": {"margin": 0.5, "all methods": {"on_each_member's_sign": {"agree": 2, "disagree": 0, "too_close_to_tell": 1}, "on_each_pair's_order": {"agree": 3, "disagree": 0}}, "PBE0-D3(BJ) against ωB97M-V": {"on_each_member's_sign": {"agree": 2, "disagree": 0, "too_close_to_tell": 1}, "on_each_pair's_order": {"agree": 3, "disagree": 0}, "mean_difference": -1.33, "mean_absolute_difference_as_percent_of_the_mean_size": 74.1, "mean_absolute_difference_in_changes_between_members_as_percent_of_their_mean_size": 44.4}, "r²SCAN-D4 against ωB97M-V": {"on_each_member's_sign": {"agree": 2, "disagree": 0, "too_close_to_tell": 1}, "on_each_pair's_order": {"agree": 3, "disagree": 0}, "mean_difference": -1.37, "mean_absolute_difference_as_percent_of_the_mean_size": 75.9, "mean_absolute_difference_in_changes_between_members_as_percent_of_their_mean_size": 44.4}, "CCSD(T) against ωB97M-V": {"on_each_member's_sign": {"agree": 3, "disagree": 0}, "on_each_pair's_order": {"agree": 3, "disagree": 0}, "mean_difference": -0.0667, "mean_absolute_difference_as_percent_of_the_mean_size": 11.1, "mean_absolute_difference_in_changes_between_members_as_percent_of_their_mean_size": 13.9}}}, {"quantity": "log₁₀ K of exchange, with no outer waters", "methods_and_checks": ["Single points in def2-TZVPD and SMD water, with any CCSD(T) in a local approximation (DLPNO) and near its basis limit, on B3LYP-D4's structures and vibrations of the lowest forms that a learned potential proposed, at 25 °C. Each species' form was chosen by ωB97M-V, allowing for outer waters, and so needn't be its lowest without them, or in another method. We found too few measured constants of this sort to check it. As a rough guide, this is the check of our binding constants. Against 553 binding constants that were measured, or follow from measured constants, ωB97M-V's values with no outer waters were 9.3 powers of ten off on average (185% of their mean size), with a mean error of +9.3."], "members": [{"member": "q = 0", "note": "[Si(OH)₄] + C₆H₆O₃ ⇌ [Si(C₆H₅O₃)(OH)₃] + H₂O.", "ωB97M-V": -1.8, "PBE0-D3(BJ)": -2.3, "r²SCAN-D4": -2.3, "LC-ωPBE-D3(BJ)": -1.9, "CCSD(T)": -2.1}, {"member": "q = −1", "note": "[SiO(OH)₃]⁻ + C₆H₆O₃ ⇌ [Si(C₆H₅O₃)(OH)₄]⁻.", "ωB97M-V": -1.9, "PBE0-D3(BJ)": -2.4, "r²SCAN-D4": -1.4, "LC-ωPBE-D3(BJ)": -2.4, "CCSD(T)": -2.0}, {"member": "q = −2", "note": "[SiO₂(OH)₂]²⁻ + C₆H₆O₃ ⇌ [SiO₂(C₆H₅O₃)(OH)]²⁻ + H₂O. Its record lists a doubt.", "ωB97M-V": -1.7, "PBE0-D3(BJ)": -2.4, "r²SCAN-D4": -2.0, "LC-ωPBE-D3(BJ)": -2.0, "CCSD(T)": -1.5}], "agreement": {"margin": 0.5, "all methods": {"on_each_member's_sign": {"agree": 3, "disagree": 0}, "on_each_pair's_order": {"agree": 0, "disagree": 0, "too_close_to_tell": 3}}, "PBE0-D3(BJ) against ωB97M-V": {"on_each_member's_sign": {"agree": 3, "disagree": 0}, "on_each_pair's_order": {"agree": 0, "disagree": 0, "too_close_to_tell": 3}, "mean_difference": -0.567, "mean_absolute_difference_as_percent_of_the_mean_size": 31.5, "mean_absolute_difference_in_changes_between_members_as_percent_of_their_mean_size": null}, "r²SCAN-D4 against ωB97M-V": {"on_each_member's_sign": {"agree": 3, "disagree": 0}, "on_each_pair's_order": {"agree": 0, "disagree": 0, "too_close_to_tell": 3}, "mean_difference": -0.1, "mean_absolute_difference_as_percent_of_the_mean_size": 24.1, "mean_absolute_difference_in_changes_between_members_as_percent_of_their_mean_size": null}, "LC-ωPBE-D3(BJ) against ωB97M-V": {"on_each_member's_sign": {"agree": 3, "disagree": 0}, "on_each_pair's_order": {"agree": 0, "disagree": 0, "too_close_to_tell": 3}, "mean_difference": -0.3, "mean_absolute_difference_as_percent_of_the_mean_size": 16.7, "mean_absolute_difference_in_changes_between_members_as_percent_of_their_mean_size": null}, "CCSD(T) against ωB97M-V": {"on_each_member's_sign": {"agree": 3, "disagree": 0}, "on_each_pair's_order": {"agree": 0, "disagree": 0, "too_close_to_tell": 3}, "mean_difference": -0.0667, "mean_absolute_difference_as_percent_of_the_mean_size": 11.1, "mean_absolute_difference_in_changes_between_members_as_percent_of_their_mean_size": null}}}, {"quantity": "the product's shortest bond from the centre to that ligand, in Å", "methods_and_checks": ["B3LYP-D4 in C-PCM water, with no outer waters. Each species' form was chosen by ωB97M-V, allowing for outer waters, and so needn't be its lowest without them, or in another method."], "members": [{"member": "q = 0", "note": "In [Si(C₆H₅O₃)(OH)₃].", "B3LYP-D4": 1.663}, {"member": "q = −1", "note": "In [Si(C₆H₅O₃)(OH)₄]⁻.", "B3LYP-D4": 1.832}, {"member": "q = −2", "note": "In [SiO₂(C₆H₅O₃)(OH)]²⁻.", "B3LYP-D4": 1.75}]}]}